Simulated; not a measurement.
{"formula": "Sr2SiSe4", "space_group": "Ama2", "property": "spontaneous polarisation and its reversal", "method": {"name": "r²SCAN+rVV10, by the Berry phase along a path from a relaxed non-polar structure, at 0 K", "program": "The DFT code, with our own scripts for that structure, the path, the branch and the barrier", "known_error": "The error of these figures isn't known, since our tests against measurement counted no such run."}, "notes": ["Of six far references that were found, DFT was given only the two that a learned potential, PET-OMat, chose after relaxing each itself. No value here is the potential's.", "References were sought only in the crystal's primitive cell. An antipolar order that needs a larger cell wasn't tried, and could lie far lower, even below the crystal.", "The search can miss a real ferroelectric, as in our tests it did NaNO₂, which reverses by turning its groups.", "The remaining notes are on the crystal's structure and ground state.", "The gap in r²SCAN+rVV10 is typically 20 to 30% too narrow, by our tests."], "caution": "Some of these results are doubtful; see the notes after them.", "structure": {"cell": {"a": 10.167, "b": 10.503, "c": 7.4}, "sites": [["Sr", "4a", 0, 0, 0], ["Sr", "4b", 0.25, 0.1908, 0.4417], ["Si", "4b", 0.25, 0.2733, 0.9589], ["Se", "4b", 0.25, 0.0815, 0.8123], ["Se", "4b", 0.25, 0.4267, 0.7387], ["Se", "8c", 0.0653, 0.2844, 0.1328]], "relaxed_in": "r²SCAN+rVV10", "starting_structure": "a calculated one, made by putting other elements into a structure from the Materials Project or the Crystallography Open Database and relaxing it with the learned potential PET-OMat"}, "values": {"spontaneous_polarisation_μC_per_cm2": null, "switching_barrier_upper_bound_meV_per_atom": null, "polar_well_depth_upper_bound_meV_per_atom": null, "ideal_switching_field_upper_bound_MV_per_cm": null}, "ground_state": {"method": "r²SCAN+rVV10", "program": "dft", "energy_above_hull_meV_per_atom": 10, "magnetic_order": "none"}, "notes_on_the_results": {"notes": ["This run failed a check, so its figures are only in these notes, as calculated, and aren't given as values. The route that was found is so long and so high that it says little of the crystal's own polarisation.", "The polarisation came out as 55.7 μC/cm², along −c. The polarisation is the change from the reference, a non-polar structure halfway to the reversed crystal, on the one branch that the Berry phase follows over 11 points of a path from there to the crystal, which are interpolated and not relaxed. It is the charge that this route carries, and one that moves other atoms, or turns whole molecules, can give another size or the opposite sign.", "Relaxed with its symmetry held, the reference has space group Cmcm, and came out 179 meV per atom above the crystal.", "With its own axes and origin, it has a = 9.306 Å, b = 8.794 Å and c = 10.538 Å, with Sr at 4a (0, 0, 0), Sr at 4c (0, 0.3722, 0.25), Si at 4c (0, 0.8127, 0.25), Se at 8f (0, 0.334, 0.5739) and Se at 8g (0.184, 0.9906, 0.25).", "From the reference to the crystal, the crystal's sites move along the polarisation by Sr1 +0.59, Sr2 +1.02, Si +0.89, Se1 +0.61, Se2 +0.18 and Se3 −0.40 Å, measured from the mean of the Se atoms. The largest shift in any direction is 1.27 Å, of Si.", "Barrier to reversal: at most 352 meV per atom, at 45% of the way from the crystal to the reference. The points between the two are interpolated and not relaxed, so the hump may be far smaller or absent on a better path, and another route could be easier. Without the hump, the barrier would be the reference's own height.", "Ideal switching field: at most 118 MV/cm, from the path's steepest slope of the energy against the polarisation, with the whole crystal turning over at once. Real crystals switch at far lower fields, by moving the walls between domains, if they don't break down first.", "The path has a gap at every point that was calculated, and the reference's is 2.57 eV.", "Another reference, in space group Cccm, lies 517 meV per atom above the crystal. Its unrelaxed path's barrier is 517 meV per atom. By that route the polarisation would be 34.3 μC/cm² along +c, since other atoms end in other places, and so more or less charge is carried across the crystal.", "The search found only far references, which take a large shear, or a shift of over 1.2 Å for some atom or 0.56 Å as a root mean square. A real crystal may well not switch by so long a route.", "A path with a barrier of over 300 meV per atom doesn't show that a field could reverse the crystal.", "The remaining notes are on the crystal's structure and ground state.", "The crystal lies 10 meV per atom above another structure of this formula, one from our own calculations in space group P2_1."]}, "run_times": {"this_property": ["The learned potential PET-OMat, screening of polarisation-switching paths (14 atoms, 6 paths): 22 s on 4 vCPUs (Intel Xeon).", "r²SCAN+rVV10 relaxation, 4 runs (14 atoms): from 9 s (32 k-points, 2 steps) to 29 s (32 k-points, 12 steps) on 16 vCPUs (AMD EPYC), summing to 62 s.", "r²SCAN+rVV10 single point (14 atoms, 96 k-points): 23 s on 4 vCPUs (AMD EPYC).", "r²SCAN+rVV10 single point (14 atoms, 128 k-points): 16 s on 16 vCPUs (AMD EPYC).", "r²SCAN+rVV10 single point with band energies, 2 runs (14 atoms): 12 s (32 k-points, bands at 54 k-points) and 13 s (60 k-points, bands at 76 k-points) on 16 vCPUs (AMD EPYC).", "r²SCAN+rVV10 single point with band energies, 2 runs (14 atoms, bands at 8 k-points): 16 s (32 k-points) and 17 s (60 k-points) on 4 vCPUs (AMD EPYC).", "r²SCAN+rVV10 single point with Berry-phase polarisation, 22 runs (14 atoms): from 14 s (48 k-points) to 31 s (100 k-points) on 4 vCPUs (AMD EPYC), summing to 8.1 min.", "Together these used 65 vCPU-minutes."]}}